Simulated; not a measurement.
{"formula": "Ba3P2Se8", "space_group": "P-3m1", "property": "electronic permittivity and Born charges", "method": {"name": "HSE06 perturbation theory, with the ions held, on the structure from r²SCAN+rVV10", "program": "dft", "known_error": "In our tests of HSE06 on 19 crystals without moments, the electronic permittivity was typically 2% from the measured one, and at worst 35% too low."}, "notes": ["The indices and the reflectance, at normal incidence, hold well below the gap and above the vibrations, and the polarisability is by Clausius and Mossotti's relation. A single permittivity is a mean over directions, and the single index and the reflectance follow from the mean electronic permittivity. The principal indices are listed lowest first, and the birefringence is their spread.", "Tensors have x along a and y in the plane of a and b, and a Born tensor is that of the atom at its site's listed position, with a row for each direction of the field. An element's sites are numbered in the structure's order."], "caution": "Some of these results are doubtful; see the notes after them.", "structure": {"cell": {"a": 6.94, "c": 9.024}, "sites": [["Ba", "1a", 0, 0, 0], ["Ba", "2d", "1/3", "2/3", 0.3751], ["P", "2d", "1/3", "2/3", 0.7847], ["Se", "2d", "1/3", "2/3", 0.0243], ["Se", "6i", 0.1648, 0.8352, 0.6893]], "relaxed_in": "r²SCAN+rVV10", "starting_structure": "a guess, made by putting other elements into another crystal's structure, and relaxing or resizing it with learned potentials"}, "values": {"electronic_permittivity": 5.67, "refractive_index": 2.38, "principal_refractive_indices": [2.371, 2.385, 2.385], "birefringence": 0.014, "reflectance_below_the_gap": 0.167, "electronic_polarisability_Å3_per_formula_unit": 54.7, "electronic_permittivity_tensor": [[5.69, 0, 0], [0, 5.69, 0], [0, 0, 5.62]], "born_charges_e": [{"site": "Ba1", "mean": 2.95, "tensor": [[3.03, 0, 0], [0, 3.03, 0], [0, 0, 2.79]]}, {"site": "Ba2", "mean": 2.92, "tensor": [[2.65, 0, 0], [0, 2.65, 0], [0, 0, 3.44]]}, {"site": "P", "mean": 2.32, "tensor": [[2.02, 0, 0], [0, 2.02, 0], [0, 0, 2.91]]}, {"site": "Se1", "mean": -1.72, "tensor": [[-1.0, 0, 0], [0, -1.0, 0], [0, 0, -3.16]]}, {"site": "Se2", "mean": -1.66, "tensor": [[-1.95, 0.39, -0.25], [0.39, -1.51, 0.14], [-0.14, 0.08, -1.53]]}]}, "ground_state": {"method": "r²SCAN+rVV10", "program": "dft", "energy_above_hull_meV_per_atom": 29, "magnetic_order": "none"}, "notes_on_the_results": {"notes": ["Where the gap without exact exchange is narrow or closed, as it is here, HSE06's electronic permittivity can be far off.", "The structure's stability wasn't tested in HSE06. In r²SCAN+rVV10 a vibration at Γ is imaginary, at 37i cm⁻¹.", "The remaining notes are on the crystal's structure and ground state.", "Another structure of this formula, one from the Materials Project in space group P2_1/c, lies 22 meV per atom below the crystal.", "At its size, the gap in r²SCAN+rVV10 is typically 20 to 40% too narrow, by our tests, and can be under half the real one."]}, "run_times": {"this_property": ["HSE06 single point (13 atoms, 36 k-points): 22 s on 16 vCPUs (Intel Xeon).", "HSE06 DFPT permittivity and Born charges with their ground state (13 atoms, 36 k-points, further k-points of its own for the field's response): 2.3 min on 32 vCPUs (Intel Xeon).", "Together these used 78 vCPU-minutes."]}}